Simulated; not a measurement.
{"formula": "Li2Tl3Br5", "space_group": "Immm", "property": "spin–orbit splittings at the band edges", "method": {"name": "r²SCAN with spin–orbit coupling", "program": "dft", "known_error": "In our tests on 11 semiconductors with no atom heavier than tellurium, r²SCAN's split-off energies were typically 5% under the measured ones (in Carrier and Wei, arXiv:cond-mat/0403409), while its gaps are usually too narrow, and its spin splittings have had only one test against measurement (Sakano et al., arXiv:1205.3005)."}, "notes": ["The bands, and so the gap, were made self-consistent with spin–orbit coupling, with no atom moved.", "The crystal has an inversion, which with time reversal keeps every level twofold, so no band's spins are split.", "Coordinates of k are in the reciprocal axes of the conventional cell.", "The remaining notes are on the crystal's structure and ground state.", "Without spin–orbit coupling, the gap in r²SCAN+rVV10 of a halide of Tl or Pb is typically about 10% too narrow.", "With spin–orbit coupling a gap in r²SCAN+rVV10 is usually too narrow, so it needn't be nearer the real one than the gap without."], "structure": {"cell": {"a": 4.065, "b": 5.531, "c": 24.725}, "sites": [["Li", "4i", 0, 0, 0.2162], ["Tl", "2b", 0, 0.5, 0.5], ["Tl", "4i", 0, 0, 0.3879], ["Br", "2d", 0.5, 0, 0.5], ["Br", "4i", 0, 0, 0.113], ["Br", "4j", 0.5, 0, 0.279]], "relaxed_in": "r²SCAN+rVV10", "starting_structure": "a calculated one, made by putting other elements into a structure from the Materials Project or the Crystallography Open Database and relaxing it with the learned potential PET-OMat"}, "values": {"r²SCAN_gap_without_the_coupling_eV": 2.99, "r²SCAN_gap_with_the_coupling_eV": 2.28, "valence_top_at": "near k = (0, 0.51, 0.13)", "conduction_bottom_at": "zone-boundary point k = (0.5, 0, 0.5)", "valence_spin_splitting_meV": 0, "valence_spin_splitting_coefficient_α_eV_Å": 0, "conduction_spin_splitting_meV": 0, "conduction_spin_splitting_coefficient_α_eV_Å": 0}, "ground_state": {"method": "r²SCAN+rVV10", "program": "dft", "energy_above_hull_meV_per_atom": 16, "magnetic_order": "none"}, "notes_on_the_results": {"notes": ["Without the coupling, the valence edge at the zone-boundary point k = (0, 0.5, 0.5) has three levels within 190 meV. With it, the second pair of levels there lies 153 meV lower than the first, and the third 192 meV lower. The closest fit to one threefold level has a split-off energy of 14 meV. That doesn't count as a value, since unrelated levels can fit so small an energy by chance.", "Without the coupling, the conduction edge isn't a threefold level that lies clear of the other bands, so it gets no split-off energy.", "The remaining notes are on the crystal's structure and ground state.", "The crystal's relaxation began in space group Imm2 with 10 atoms in the primitive cell, and ended within 0.03 Å of the higher symmetry of space group Immm."]}, "run_times": {"this_property": ["r²SCAN single point, 2 runs (10 atoms): 4 s (40 k-points) and 11 s (160 k-points) on 4 vCPUs (Intel Xeon).", "r²SCAN single point with band energies, 2 runs (10 atoms, 40 k-points): 5 s (bands at 10 k-points) and 10 s (bands at 55 k-points) on 4 vCPUs (Intel Xeon).", "r²SCAN+SOC single point with band energies (10 atoms, 40 k-points, with a search for the band edges over many further k-points): 16 s on 16 vCPUs (Intel Xeon).", "Together these used 6.3 vCPU-minutes."]}}